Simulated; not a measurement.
{"step": "SiH2CH2CHCH2* → SiHCH2CHCH2* + H*", "face": "NiSi(010)", "about": "Part of a network of reactions for the thermal atomic layer deposition of NiSi on itself. The slab was cut from the crystal at rev-vdW-DF2's lattice (a = 5.156, b = 3.364, c = 5.600 Å), and is 6.7 Å thick, with its lowest 40% of atoms held and Ni and Si outermost. In rev-vdW-DF2 its surface energy is 16% above that of the lowest face that was tried, (111), at chemical potentials midway between those of the film's equilibria with its two neighbouring solids. In rev-vdW-DF2's tests of this slab with Cl, CO and an adatom, a finer k-mesh than the energies' moved an energy of adsorption by up to 0.01 eV (0.9%), a wider cell (where the site was the same) by 0.05 eV (3.9%), and more held layers by 0.03 eV (2.3%), where the percentages are of those energies' mean size. Large adsorbates in the wide cell also shift the top atoms sideways, by up to 0.5 Å, which those tests don't cover. ", "method": "Plane-wave PAW DFT in our DFT code. rev-vdW-DF2 made the structures and vibrations, from starts that learned potentials proposed, and r²SCAN+rVV10, optB88-vdW and RPBE are single points on those structures. optB88-vdW is close kin to rev-vdW-DF2, so their agreement shows little, and RPBE has no dispersion, so it binds large fragments too weakly. A star marks what is adsorbed. Each fragment is alone in its cell on a clean face, where a film that grows is crowded and rough. Energies are electronic, with no zero-point energy unless they say so. The slab is Ni40Si40, with its lowest 32 atoms held, in a cell of 1.16 nm² by 22.5 Å, with a dipole correction. Its k-mesh is 2×2 shifted for structures and 3×3 shifted for energies, which are extrapolated from a Gaussian smearing of 0.2 eV. Each energy had a search for lower electronic states. rev-vdW-DF2's also tested for a magnet, and the other methods have spin only where it found one. Wavenumbers are with the slab held still, so by the reduced mass the stretch of a bond to one of its atoms is too low, by up to about half where that atom is much the lighter. Reactants and products are each at their lowest found, and apart, from runs that aren't among those timed here. Atoms count as bonded within 1.22 times the sum of their covalent radii plus 0.1 Å, and hollows of different stacking aren't told apart.", "search": "The learned potential PET-MAD began 18 scans and 40 guesses with the bonds half made, and refined the lowest, which it also tried at 24 other places. Another learned potential climbed from 32 copies of the lowest tops. DFT tried 3 of the lowest paths, and a lower one may exist. Moves between sites and conformers are taken to be faster than the step. One calculator jumped between all these structures, which is the likely cause of any warning on its trajectory's energy.", "known_errors": ["Against 15 barriers of small molecules on Ru, Rh, Ir and NiAl, derived from measurements (three are those of functionals that match molecular beams, one of them RPBE), the mean absolute error was 0.41 eV (46% of the mean size) in rev-vdW-DF2, 0.50 (55%) in r²SCAN+rVV10, 0.35 (39%) in optB88-vdW and 0.16 (18%) in RPBE. On average rev-vdW-DF2 put the 7 from the gas 0.56 eV (77%) too low, the 5 splittings on the surface 0.29 eV (31%) too low and the 3 recombinations 0.28 eV (22%) too high. In rev-vdW-DF2, 29 differences between them of over 0.2 eV (0.87 on average) were 58% off, and 86% had the right sign. So rev-vdW-DF2 missed our pass mark (0.2 eV and 25%, with differences under 50% off and 85% right in sign). RPBE met it. Trends between faces are barely tested. No measured case had a halogen, a precursor or a large ligand, or was on Mo or a silicide.", "A random 162 steps were searched again on PET-MAD alone, about three times as hard and from another seed. In rev-vdW-DF2 its top was over 0.1 eV lower (about 14% of a typical barrier) in 24, and that much higher in 11. Only 10 of the lower ones were converged saddles that lead to the products, and those were at most 0.5 eV lower.", "As a test of the program alone, VASP made r²SCAN+rVV10 single points on the same structures for 1099 steps of smaller fragments without spin. Its barriers differed from our DFT code's by a mean 0.004 eV (0.6% of their mean size), and by at most 0.03."], "outcome": "The top is a saddle that was converged on DFT's forces, with a negative curvature along its mode. DFT relaxations from its two sides gave the structures before and after it. Those could stop at 0.05 eV/Å, so either may be a shelf and no true minimum.", "top_above_the_reactants_eV": {"rev-vdW-DF2": 0.24, "r²SCAN+rVV10": 0.25, "optB88-vdW": 0.27, "RPBE": 0.24, "range": "0.03 eV, 12% of their mean size (0.03 eV without RPBE)"}, "reaction_energy_eV": {"rev-vdW-DF2": -0.18, "r²SCAN+rVV10": -0.28, "optB88-vdW": -0.22, "RPBE": -0.21, "range": "0.10 eV, 45% of their mean size (0.10 eV without RPBE)", "signs": "agree"}, "rates": {"about": "By transition-state theory, at kT/h over the highest in free energy of the top and the two sides, with no tunnelling, diffusion or count of equivalent paths. Where two fragments meet, a constant is per site, and is to be multiplied by both coverages. The adsorbate's atoms vibrate harmonically on a rigid slab, with imaginary modes and those under 50 cm⁻¹ raised to that, which understates the entropy of what is loosely bound.", "°C": [200, 300, 400], "forward": {"rev-vdW-DF2_zero_point_change_to_the_top_eV": -0.08, "rev-vdW-DF2_prefactor_over_the_top_at_300_°C_per_s": "1.4e+13", "log10_rate_constant_per_s": {"rev-vdW-DF2": [11.3, 11.7, 11.9], "r²SCAN+rVV10": [11.2, 11.6, 11.9], "optB88-vdW": [11.0, 11.4, 11.7], "RPBE": [11.3, 11.7, 12.0], "range": [0.3, 0.3, 0.3], "range_without_RPBE": [0.3, 0.3, 0.2]}}, "backward": {"rev-vdW-DF2_zero_point_change_to_the_top_eV": -0.04, "rev-vdW-DF2_prefactor_over_the_top_at_300_°C_per_s": "8.0e+12", "log10_rate_constant_per_s": {"rev-vdW-DF2": [8.8, 9.6, 10.1], "r²SCAN+rVV10": [7.6, 8.6, 9.3], "optB88-vdW": [8.1, 9.0, 9.6], "RPBE": [8.5, 9.3, 9.9], "range": [1.2, 1.0, 0.8], "range_without_RPBE": [1.2, 1.0, 0.8]}}}, "in_rev-vdW-DF2": {"apart": {"SiH2CH2CHCH2*": "C to 1 Si (×2); Si to 2 Ni and 1 Si; H to 1 Ni", "SiHCH2CHCH2*": "C to 1 Si (×2); Si to 1 Ni and 2 Si", "H*": "H to 1 Si"}, "along_the_path": {"before": {"eV_against_the_top_on_the_structures_mesh": -0.25, "parting_Si9–H11_Å": 1.68, "bonded": "C to 1 Si (×2); Si to 2 Ni and 1 Si; H to 1 Ni"}, "top": {"eV_against_the_top_on_the_structures_mesh": 0.0, "parting_Si9–H11_Å": 2.52, "bonded": "C to 1 Si (×2); Si to 2 Ni and 1 Si; H to 1 Ni"}, "after": {"eV_against_the_top_on_the_structures_mesh": -0.1, "parting_Si9–H11_Å": 3.09, "bonded": "C to 1 Si (×2); Si to 2 Ni and 1 Si; H to 2 Ni"}}, "at_the_top": {"bonds_to_the_slab_Å": {"C1–Si(s)": [1.92], "C4–Si(s)": [1.95], "Si9–Ni(s)": [2.31, 2.41], "Si9–Si(s)": [2.5], "H11–Ni(s)": [1.52]}, "own_bonds_Å": {"C1–C4": 1.54, "C4–C6": 1.53, "C6–Si9": 1.91, "Si9–H10": 1.51}, "bader_charge_e": -1.06, "bader_charges_e": {"C1": -0.64, "C4": -0.57, "C6": -0.63, "Si9": 1.54}, "work_function_eV": {"clean": 5.01, "with_it": 4.56}, "d_band_centre_of_the_bonded_atoms_when_clean_eV": -1.77, "largest_move_of_a_slab_atom_Å": 0.31, "wavenumbers_cm-1": "465i 139 170 178 233 262 297 414 451 474 557 584 620 688 730 749 880 1000 1014 1076 1097 1169 1175 1249 1369 1388 1757 2072 2883 2898 2911 2957 2961", "structure_Å": "C1 0.00 0.00 1.75; H2 0.61 -0.25 2.63; H3 -0.84 -0.72 1.72; C4 -0.55 1.44 1.85; H5 -1.51 1.40 2.39; C6 0.38 2.39 2.60; H7 0.76 1.90 3.52; H8 -0.15 3.30 2.91; Si9 1.94 2.97 1.65; H10 2.84 3.51 2.73; H11 2.75 0.60 1.39; Si(s) 1.04 -0.19 0.15; Si(s) -1.11 2.15 0.12; Si(s) 1.07 4.73 0.11; Ni(s) 2.69 1.42 0.11; Ni(s) 3.27 3.87 -0.14"}}, "run_times": ["a search for a fragment's poses with the learned potential PET-MAD (91 atoms): 451 s on 16 vCPUs (AMD EPYC).", "a search for a step's saddles with the learned potential PET-MAD (91 atoms): 499 s on 16 vCPUs (AMD EPYC).", "rev-vdW-DF2 search for a saddle and its ends in our DFT code, with the learned potential PET-MAD choosing the steps (91 atoms): 1,573 s on 16 vCPUs (Intel Xeon).", "rev-vdW-DF2 relaxation of a slab in our DFT code (80 atoms): 40 s on 16 vCPUs (Intel Xeon).", "rev-vdW-DF2 single point on a slab in our DFT code, with a search for lower electronic states, 3 runs (80 to 91 atoms): 25 to 444 s each on 16 vCPUs (AMD EPYC, Intel Xeon).", "r²SCAN+rVV10 single point on a slab in our DFT code, with a search for lower electronic states, 2 runs (80 to 91 atoms): 140 to 243 s each on 16 vCPUs (AMD EPYC, Intel Xeon).", "optB88-vdW single point on a slab in our DFT code, with a search for lower electronic states, 2 runs (80 to 91 atoms): 48 to 61 s each on 16 vCPUs (Intel Xeon).", "RPBE single point on a slab in our DFT code, with a search for lower electronic states, 2 runs (80 to 91 atoms): 28 to 34 s each on 16 vCPUs (AMD EPYC).", "searches for saddles and their ends with a learned potential, and not DFT (91 atoms): 15 s on one shared H100.", "rev-vdW-DF2 force constants of an adsorbate by finite differences in our DFT code, 2 runs (91 atoms): 714 to 1,570 s each on 16 vCPUs (Intel Xeon)."]}